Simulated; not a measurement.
{"material": "monolayer MoSSe (Se side down) on Tl(10-10)", "family": "contacts to monolayer semiconductors", "design": {"channel": "Se-down-MoSSe", "contact": "Tl", "face": "(10-10)"}, "system": "monolayer MoSSe (Se side down) on Tl(10-10)", "channel": "MoSSe (Se side down)", "contact": "Tl", "contact_structure": "hcp", "contact_face": "(10-10)", "method": "One unstrained sheet on a slab of the contact, relaxed in r²SCAN+rVV10 by our DFT code, with 0.1 eV of Gaussian smearing, from a structure that the learned potential PET-MAD had chosen and relaxed. The free sheet's HSE06 band edges, with spin–orbit shifts from r²SCAN in VASP, are placed by the electrostatic potential at the sheet's innermost atoms. The values are the cells' weighted mean.", "check_against_measurements": {"summary": "Against published spectra of 18 monolayers on clean conductors (such as those of Bruix et al.), hole barriers were 0.20 eV off (root mean square, and 0.64 at worst), and the change from one channel to another 0.13 eV off, while three monolayer transistors' electron barriers (Xing et al. and Liu et al.) were 0.16 to 0.63 eV under the calculated ones. The change from one contact to another is much less sure: in those spectra it was 0.23 eV off, no better than predicting no change (0.20), and in devices, mostly of thicker flakes that were calculated as one sheet, it was 0.34 eV off against 0.42, a gain that rests on one laboratory's series, with only 5 of 14 large calculated changes measured at half their size or more. One more measured contact gave no result, as its relaxation didn't settle. A later comparison, with one spectrum each of MoSSe, WSSe, PtTe₂, phosphorene, arsenene and PbI₂ (such as that of Sakano et al.), was worse: their hole barriers were 0.38 eV off (0.73 for phosphorene), and a change of channel 0.41 eV, against 0.73 for predicting none. Beyond those, only the dichalcogenides of Mo and W, PtSe₂, InSe and GaSe were compared. The other properties, the metallic compounds and most of the other contacts weren't.", "properties": {"electron barrier": {"bar": "missed, with an error of 0.23 eV in a change of contact in spectra, against 0.20 for predicting no change, though it met the bar in devices and, over all the spectra, for a change of channel", "least_change_taken_as_resolved": "0.45 eV"}, "hole barrier": {"bar": "missed, with an error of 0.23 eV in a change of contact in spectra, against 0.20 for predicting no change, though it met the bar in devices and, over all the spectra, for a change of channel", "least_change_taken_as_resolved": "0.45 eV"}}, "failed": {"a barrier's change between two contacts, against spectra": "an error in a change of 0.23 eV, against a bar of 0.40 and 0.20 for predicting no change, though it beat that against devices"}}, "limits": "This is an ideal, clean and static contact to an undoped sheet, unlike a metal that is evaporated straight onto one. The free sheet's edges are moved rigidly, which leaves out the contact's screening of the gap and the mixing of their states. Barriers read from transistors can be far lower. Only pure Fe, Co and Ni have spin, and no charge density wave is looked for, though a contact's free top layer can relax into one. The sheet can shift one thin slab's work function by up to about 0.3 eV.", "notes": ["its edges are moved with the potential at its middle, so once carriers enter a band that lies on one side, the barriers can be off by about 0.3 eV"], "definitions": "The electron barrier is the sheet's conduction edge less the Fermi level, and the hole barrier the Fermi level less its valence edge. The spacing is between the two facing planes of atoms. The work of separation parts the two without letting either relax.", "free_sheet": {"structure": "Janus 2H", "lattice_A": [3.237, 3.237], "ionisation_energy_eV": 5.588, "electron_affinity_eV": 3.641}, "values": {"electron_barrier_eV": 0.484, "hole_barrier_eV": 1.463, "work_function_of_slab_underside_eV": 3.654, "vacuum_level_change_on_adding_sheet_eV": 1.213, "rigid_work_of_separation_J_per_m2": 0.418, "spacing_between_outer_planes_A": 3.069}, "cells": [{"contact_thickness": "6 planes", "contact_strains": [0.0228, -0.0221], "area_A2": 172.38, "weight": 0.5, "values": {"electron_barrier_eV": 0.529, "hole_barrier_eV": 1.419, "work_function_of_slab_underside_eV": 3.673, "vacuum_level_change_on_adding_sheet_eV": 1.239, "rigid_work_of_separation_J_per_m2": 0.431, "spacing_between_outer_planes_A": 3.052}, "largest_force_eV_per_A": 0.032, "structure_from_learned_potential": {"cell_A": [[-3.237, 11.212, 0.0], [-14.565, -2.803, 0.0], [0.0, 0.0, 26.996]], "symbols": ["Mo", "S", "Se", "Mo", "S", "Se", "Mo", "S", "Se", "Mo", "S", "Se", "Mo", "S", "Se", "Mo", "S", "Se", "Mo", "S", "Se", "Mo", "S", "Se", "Mo", "S", "Se", "Mo", "S", "Se", "Mo", "S", "Se", "Mo", "S", "Se", "Mo", "S", "Se", "Mo", "S", "Se", "Mo", "S", "Se", "Mo", "S", "Se", "Mo", "S", "Se", "Mo", "S", "Se", "Mo", "S", "Se", "Tl", "Tl", "Tl", "Tl", "Tl", "Tl", "Tl", "Tl", "Tl", "Tl", "Tl", "Tl", "Tl", "Tl", "Tl", "Tl", "Tl", "Tl", "Tl", "Tl", "Tl", "Tl", "Tl", "Tl", "Tl", "Tl", "Tl", "Tl", "Tl", "Tl", "Tl", "Tl", "Tl", "Tl", "Tl", "Tl", "Tl", "Tl", "Tl", "Tl", "Tl", "Tl", "Tl", "Tl", "Tl", "Tl", "Tl", "Tl", "Tl", "Tl", "Tl", "Tl", "Tl", "Tl"], "positions_A": [[-25.552, 4.719, 18.458], [-25.549, 6.582, 19.993], [-25.552, 6.581, 16.762], [-27.166, 7.509, 18.461], [-27.168, 9.386, 19.988], [-27.174, 9.383, 16.787], [-28.797, 10.323, 18.462], [-28.788, 12.187, 19.996], [-28.787, 12.185, 16.77], [-22.31, 4.71, 18.448], [-22.314, 6.581, 19.979], [-22.32, 6.58, 16.769], [-23.939, 7.514, 18.452], [-23.931, 9.384, 19.982], [-23.934, 9.38, 16.764], [-25.546, 10.322, 18.453], [-25.548, 12.189, 19.985], [-25.556, 12.187, 16.763], [-27.173, 13.114, 18.458], [-27.167, 14.99, 19.985], [-27.174, 14.984, 16.779], [-19.082, 4.71, 18.444], [-19.083, 6.579, 19.977], [-19.074, 6.582, 16.766], [-20.697, 7.519, 18.445], [-20.7, 9.384, 19.979], [-20.697, 9.384, 16.752], [-22.315, 10.314, 18.445], [-22.317, 12.187, 19.974], [-22.316, 12.187, 16.767], [-23.938, 13.124, 18.445], [-23.932, 14.989, 19.979], [-23.933, 14.99, 16.751], [-15.847, 4.719, 18.452], [-15.849, 6.579, 19.991], [-15.839, 6.583, 16.76], [-17.456, 7.513, 18.451], [-17.468, 9.385, 19.982], [-17.455, 9.391, 16.778], [-19.086, 10.321, 18.448], [-19.085, 12.185, 19.984], [-19.074, 12.188, 16.759], [-20.693, 13.124, 18.448], [-20.702, 14.991, 19.98], [-20.694, 14.993, 16.762], [-12.597, 4.713, 18.462], [-12.607, 6.584, 19.992], [-12.606, 6.586, 16.782], [-14.232, 7.512, 18.462], [-14.226, 9.383, 19.993], [-14.22, 9.381, 16.781], [-15.839, 10.325, 18.46], [-15.847, 12.189, 19.994], [-15.839, 12.189, 16.77], [-17.462, 13.114, 18.456], [-17.466, 14.99, 19.985], [-17.454, 14.99, 16.785], [-6.159, 9.39, 13.609], [-3.098, 4.734, 13.637], [-0.051, 0.062, 13.579], [-9.038, 7.525, 13.578], [-5.989, 2.844, 13.64], [-11.897, 5.653, 13.589], [-8.865, 0.984, 13.556], [-14.784, 3.798, 13.558], [-11.742, -0.871, 13.596], [-3.189, 7.994, 12.985], [-14.707, 0.522, 12.998], [-14.878, 7.058, 13.034], [-6.063, 6.109, 13.028], [-3.021, 1.457, 13.022], [-8.935, 4.247, 12.993], [-5.889, -0.42, 12.987], [-11.826, 2.387, 13.013], [-12.005, 8.923, 13.026], [-4.675, 10.278, 10.58], [-16.183, 2.803, 10.58], [-13.126, -1.869, 10.58], [-7.552, 8.409, 10.58], [-4.495, 3.737, 10.58], [-10.429, 6.54, 10.58], [-7.372, 1.869, 10.58], [-13.306, 4.672, 10.58], [-10.249, 0.0, 10.58], [-16.273, 6.073, 10.016], [-13.216, 1.402, 10.016], [-13.396, 7.942, 10.016], [-4.585, 7.008, 10.016], [-1.528, 2.336, 10.016], [-7.462, 5.139, 10.016], [-4.406, 0.467, 10.016], [-10.339, 3.27, 10.016], [-10.519, 9.811, 10.016], [-14.565, -2.803, 7.64], [-14.745, 3.737, 7.64], [-11.688, -0.934, 7.64], [-6.114, 9.343, 7.64], [-3.057, 4.672, 7.64], [-8.991, 7.475, 7.64], [-5.934, 2.803, 7.64], [-11.868, 5.606, 7.64], [-8.811, 0.934, 7.64], [-14.835, 7.008, 7.0], [-11.778, 2.336, 7.0], [-11.958, 8.876, 7.0], [-3.147, 7.942, 7.0], [-14.655, 0.467, 7.0], [-6.024, 6.073, 7.0], [-2.967, 1.402, 7.0], [-8.901, 4.204, 7.0], [-5.844, -0.467, 7.0]]}, "structure_after_dft": {"cell_A": [[-3.237, 11.212, 0.0], [-14.565, -2.803, 0.0], [0.0, 0.0, 26.996]], "symbols": ["Mo", "S", "Se", "Mo", "S", "Se", "Mo", "S", "Se", "Mo", "S", "Se", "Mo", "S", "Se", "Mo", "S", "Se", "Mo", "S", "Se", "Mo", "S", "Se", "Mo", "S", "Se", "Mo", "S", "Se", "Mo", "S", "Se", "Mo", "S", "Se", "Mo", "S", "Se", "Mo", "S", "Se", "Mo", "S", "Se", "Mo", "S", "Se", "Mo", "S", "Se", "Mo", "S", "Se", "Mo", "S", "Se", "Tl", "Tl", "Tl", "Tl", "Tl", "Tl", "Tl", "Tl", "Tl", "Tl", "Tl", "Tl", "Tl", "Tl", "Tl", "Tl", "Tl", "Tl", "Tl", "Tl", "Tl", "Tl", "Tl", "Tl", "Tl", "Tl", "Tl", "Tl", "Tl", "Tl", "Tl", "Tl", "Tl", "Tl", "Tl", "Tl", "Tl", "Tl", "Tl", "Tl", "Tl", "Tl", "Tl", "Tl", "Tl", "Tl", "Tl", "Tl", "Tl", "Tl", "Tl", "Tl", "Tl", "Tl"], "positions_A": [[-25.55, 4.718, 18.433], [-25.539, 6.585, 19.954], [-25.557, 6.579, 16.718], [-27.164, 7.512, 18.44], [-27.161, 9.39, 19.953], [-27.18, 9.381, 16.754], [-28.793, 10.324, 18.44], [-28.78, 12.19, 19.961], [-28.793, 12.186, 16.728], [-22.311, 4.713, 18.412], [-22.31, 6.582, 19.933], [-22.32, 6.582, 16.714], [-23.934, 7.516, 18.418], [-23.926, 9.387, 19.936], [-23.938, 9.382, 16.71], [-25.546, 10.322, 18.419], [-25.541, 12.189, 19.94], [-25.557, 12.186, 16.71], [-27.168, 13.116, 18.428], [-27.16, 14.992, 19.945], [-27.18, 14.984, 16.737], [-19.078, 4.713, 18.412], [-19.084, 6.581, 19.936], [-19.067, 6.586, 16.719], [-20.696, 7.518, 18.408], [-20.701, 9.382, 19.934], [-20.691, 9.386, 16.704], [-22.314, 10.316, 18.408], [-22.316, 12.187, 19.93], [-22.311, 12.191, 16.72], [-23.935, 13.125, 18.408], [-23.931, 14.991, 19.932], [-23.933, 14.994, 16.702], [-15.844, 4.718, 18.432], [-15.85, 6.58, 19.96], [-15.836, 6.585, 16.727], [-17.457, 7.517, 18.428], [-17.467, 9.387, 19.951], [-17.449, 9.394, 16.744], [-19.082, 10.323, 18.421], [-19.087, 12.188, 19.947], [-19.07, 12.193, 16.72], [-20.694, 13.126, 18.418], [-20.704, 14.99, 19.942], [-20.687, 14.997, 16.717], [-12.597, 4.716, 18.444], [-12.599, 6.585, 19.964], [-12.612, 6.586, 16.751], [-14.228, 7.514, 18.448], [-14.221, 9.388, 19.966], [-14.22, 9.379, 16.753], [-15.838, 10.325, 18.441], [-15.842, 12.19, 19.963], [-15.839, 12.189, 16.731], [-17.459, 13.118, 18.436], [-17.463, 14.992, 19.958], [-17.45, 14.994, 16.759], [-6.133, 9.355, 13.711], [-3.071, 4.7, 13.724], [-0.022, 0.004, 13.651], [-9.014, 7.538, 13.653], [-5.964, 2.823, 13.732], [-11.845, 5.602, 13.7], [-8.807, 0.947, 13.606], [-14.779, 3.783, 13.606], [-11.729, -0.871, 13.697], [-3.169, 7.958, 12.966], [-14.684, 0.489, 12.99], [-14.833, 7.051, 13.008], [-6.045, 6.085, 12.996], [-2.986, 1.426, 13.0], [-8.897, 4.232, 12.988], [-5.85, -0.434, 12.959], [-11.791, 2.363, 13.004], [-11.988, 8.882, 13.017], [-4.675, 10.278, 10.732], [-16.183, 2.803, 10.732], [-13.126, -1.869, 10.732], [-7.552, 8.409, 10.732], [-4.495, 3.737, 10.732], [-10.429, 6.54, 10.732], [-7.372, 1.869, 10.732], [-13.306, 4.672, 10.732], [-10.249, 0.0, 10.732], [-16.273, 6.073, 9.944], [-13.216, 1.402, 9.944], [-13.396, 7.942, 9.944], [-4.585, 7.008, 9.944], [-1.528, 2.336, 9.944], [-7.462, 5.139, 9.944], [-4.406, 0.467, 9.944], [-10.339, 3.27, 9.944], [-10.519, 9.811, 9.944], [-14.565, -2.803, 7.748], [-14.745, 3.737, 7.748], [-11.688, -0.934, 7.748], [-6.114, 9.343, 7.748], [-3.057, 4.672, 7.748], [-8.991, 7.475, 7.748], [-5.934, 2.803, 7.748], [-11.868, 5.606, 7.748], [-8.811, 0.934, 7.748], [-14.835, 7.008, 6.994], [-11.778, 2.336, 6.994], [-11.958, 8.876, 6.994], [-3.147, 7.942, 6.994], [-14.655, 0.467, 6.994], [-6.024, 6.073, 6.994], [-2.967, 1.402, 6.994], [-8.901, 4.204, 6.994], [-5.844, -0.467, 6.994]]}}, {"contact_thickness": "8 planes", "contact_strains": [0.0228, -0.0221], "area_A2": 172.38, "weight": 0.5, "values": {"electron_barrier_eV": 0.44, "hole_barrier_eV": 1.508, "work_function_of_slab_underside_eV": 3.634, "vacuum_level_change_on_adding_sheet_eV": 1.188, "rigid_work_of_separation_J_per_m2": 0.404, "spacing_between_outer_planes_A": 3.086}, "largest_force_eV_per_A": 0.021, "structure_from_learned_potential": {"cell_A": [[-3.237, 11.212, 0.0], [-14.565, -2.803, 0.0], [0.0, 0.0, 30.178]], "symbols": ["Mo", "S", "Se", "Mo", "S", "Se", "Mo", "S", "Se", "Mo", "S", "Se", "Mo", "S", "Se", "Mo", "S", "Se", "Mo", "S", "Se", "Mo", "S", "Se", "Mo", "S", "Se", "Mo", "S", "Se", "Mo", "S", "Se", "Mo", "S", "Se", "Mo", "S", "Se", "Mo", "S", "Se", "Mo", "S", "Se", "Mo", "S", "Se", "Mo", "S", "Se", "Mo", "S", "Se", "Mo", "S", "Se", "Tl", "Tl", "Tl", "Tl", "Tl", "Tl", "Tl", "Tl", "Tl", "Tl", "Tl", "Tl", "Tl", "Tl", "Tl", "Tl", "Tl", "Tl", "Tl", "Tl", "Tl", "Tl", "Tl", "Tl", "Tl", "Tl", "Tl", "Tl", "Tl", "Tl", "Tl", "Tl", "Tl", "Tl", "Tl", "Tl", "Tl", "Tl", "Tl", "Tl", "Tl", "Tl", "Tl", "Tl", "Tl", "Tl", "Tl", "Tl", "Tl", "Tl", "Tl", "Tl", "Tl", "Tl", "Tl", "Tl", "Tl", "Tl", "Tl", "Tl", "Tl", "Tl", "Tl", "Tl", "Tl", "Tl", "Tl", "Tl", "Tl", "Tl", "Tl", "Tl"], "positions_A": [[-13.37, 0.466, 21.636], [-13.365, 2.329, 23.174], [-13.353, 2.331, 19.947], [-14.971, 3.267, 21.635], [-14.985, 5.135, 23.167], [-14.972, 5.14, 19.954], [-16.604, 6.064, 21.629], [-16.604, 7.934, 23.163], [-16.587, 7.936, 19.952], [-10.117, 0.467, 21.641], [-10.121, 2.333, 23.174], [-10.126, 2.332, 19.952], [-11.744, 3.256, 21.644], [-11.74, 5.134, 23.17], [-11.741, 5.129, 19.969], [-13.362, 6.076, 21.641], [-13.362, 7.937, 23.178], [-13.358, 7.938, 19.949], [-14.974, 8.866, 21.64], [-14.983, 10.741, 23.169], [-14.976, 10.743, 19.97], [-6.884, 0.454, 21.63], [-6.883, 2.331, 23.158], [-6.894, 2.326, 19.954], [-8.51, 3.269, 21.633], [-8.499, 5.134, 23.166], [-8.506, 5.13, 19.935], [-10.114, 6.066, 21.636], [-10.118, 7.938, 23.164], [-10.131, 7.936, 19.957], [-11.749, 8.868, 21.642], [-11.737, 10.74, 23.171], [-11.742, 10.733, 19.954], [-3.656, 0.462, 21.618], [-3.651, 2.328, 23.153], [-3.648, 2.33, 19.932], [-5.263, 3.267, 21.622], [-5.268, 5.134, 23.153], [-5.27, 5.134, 19.934], [-6.888, 6.062, 21.623], [-6.885, 7.936, 23.152], [-6.889, 7.932, 19.942], [-8.504, 8.876, 21.624], [-8.501, 10.74, 23.158], [-8.508, 10.739, 19.926], [-0.412, 0.468, 21.627], [-0.422, 2.33, 23.162], [-0.408, 2.334, 19.933], [-2.032, 3.259, 21.621], [-2.038, 5.132, 23.154], [-2.022, 5.137, 19.95], [-3.654, 6.072, 21.619], [-3.656, 7.934, 23.156], [-3.645, 7.938, 19.923], [-5.264, 8.868, 21.619], [-5.273, 10.739, 23.15], [-5.266, 10.743, 19.942], [-6.157, 9.379, 16.812], [-3.104, 4.702, 16.807], [-0.032, 0.031, 16.822], [-9.033, 7.503, 16.804], [-5.986, 2.842, 16.788], [-11.919, 5.649, 16.762], [-8.862, 0.965, 16.825], [-14.775, 3.776, 16.828], [-11.726, -0.902, 16.757], [-3.181, 7.966, 16.19], [-14.704, 0.494, 16.174], [-14.878, 7.037, 16.104], [-6.062, 6.104, 16.136], [-3.014, 1.432, 16.151], [-8.952, 4.235, 16.176], [-5.892, -0.44, 16.194], [-11.824, 2.362, 16.152], [-11.996, 8.907, 16.121], [-4.675, 10.278, 13.796], [-16.183, 2.803, 13.796], [-13.126, -1.869, 13.796], [-7.552, 8.409, 13.796], [-4.495, 3.737, 13.796], [-10.429, 6.54, 13.796], [-7.372, 1.869, 13.796], [-13.306, 4.672, 13.796], [-10.249, 0.0, 13.796], [-16.273, 6.073, 13.068], [-13.216, 1.402, 13.068], [-13.396, 7.942, 13.068], [-4.585, 7.008, 13.068], [-1.528, 2.336, 13.068], [-7.462, 5.139, 13.068], [-4.406, 0.467, 13.068], [-10.339, 3.27, 13.068], [-10.519, 9.811, 13.068], [-14.565, -2.803, 10.855], [-14.745, 3.737, 10.855], [-11.688, -0.934, 10.855], [-6.114, 9.343, 10.855], [-3.057, 4.672, 10.855], [-8.991, 7.475, 10.855], [-5.934, 2.803, 10.855], [-11.868, 5.606, 10.855], [-8.811, 0.934, 10.855], [-14.835, 7.008, 10.053], [-11.778, 2.336, 10.053], [-11.958, 8.876, 10.053], [-3.147, 7.942, 10.053], [-14.655, 0.467, 10.053], [-6.024, 6.073, 10.053], [-2.967, 1.402, 10.053], [-8.901, 4.204, 10.053], [-5.844, -0.467, 10.053], [-13.126, -1.869, 7.849], [-13.306, 4.672, 7.849], [-10.249, 0.0, 7.849], [-4.675, 10.278, 7.849], [-16.183, 2.803, 7.849], [-7.552, 8.409, 7.849], [-4.495, 3.737, 7.849], [-10.429, 6.54, 7.849], [-7.372, 1.869, 7.849], [-13.396, 7.942, 7.0], [-10.339, 3.27, 7.0], [-10.519, 9.811, 7.0], [-16.273, 6.073, 7.0], [-13.216, 1.402, 7.0], [-4.585, 7.008, 7.0], [-1.528, 2.336, 7.0], [-7.462, 5.139, 7.0], [-4.406, 0.467, 7.0]]}, "structure_after_dft": {"cell_A": [[-3.237, 11.212, 0.0], [-14.565, -2.803, 0.0], [0.0, 0.0, 30.178]], "symbols": ["Mo", "S", "Se", "Mo", "S", "Se", "Mo", "S", "Se", "Mo", "S", "Se", "Mo", "S", "Se", "Mo", "S", "Se", "Mo", "S", "Se", "Mo", "S", "Se", "Mo", "S", "Se", "Mo", "S", "Se", "Mo", "S", "Se", "Mo", "S", "Se", "Mo", "S", "Se", "Mo", "S", "Se", "Mo", "S", "Se", "Mo", "S", "Se", "Mo", "S", "Se", "Mo", "S", "Se", "Mo", "S", "Se", "Tl", "Tl", "Tl", "Tl", "Tl", "Tl", "Tl", "Tl", "Tl", "Tl", "Tl", "Tl", "Tl", "Tl", "Tl", "Tl", "Tl", "Tl", "Tl", "Tl", "Tl", "Tl", "Tl", "Tl", "Tl", "Tl", "Tl", "Tl", "Tl", "Tl", "Tl", "Tl", "Tl", "Tl", "Tl", "Tl", "Tl", "Tl", "Tl", "Tl", "Tl", "Tl", "Tl", "Tl", "Tl", "Tl", "Tl", "Tl", "Tl", "Tl", "Tl", "Tl", "Tl", "Tl", "Tl", "Tl", "Tl", "Tl", "Tl", "Tl", "Tl", "Tl", "Tl", "Tl", "Tl", "Tl", "Tl", "Tl", "Tl", "Tl", "Tl", "Tl"], "positions_A": [[-13.368, 0.467, 21.634], [-13.366, 2.33, 23.162], [-13.353, 2.332, 19.933], [-14.971, 3.27, 21.629], [-14.987, 5.137, 23.153], [-14.969, 5.143, 19.938], [-16.601, 6.067, 21.62], [-16.607, 7.935, 23.146], [-16.579, 7.939, 19.932], [-10.115, 0.468, 21.638], [-10.113, 2.335, 23.16], [-10.132, 2.329, 19.932], [-11.741, 3.258, 21.644], [-11.735, 5.136, 23.159], [-11.743, 5.126, 19.961], [-13.36, 6.076, 21.64], [-13.358, 7.939, 23.166], [-13.36, 7.936, 19.931], [-14.972, 8.868, 21.639], [-14.98, 10.744, 23.159], [-14.975, 10.746, 19.963], [-6.882, 0.455, 21.613], [-6.875, 2.332, 23.129], [-6.901, 2.324, 19.924], [-8.508, 3.268, 21.62], [-8.49, 5.136, 23.14], [-8.514, 5.129, 19.908], [-10.114, 6.068, 21.627], [-10.11, 7.941, 23.144], [-10.139, 7.935, 19.932], [-11.746, 8.869, 21.637], [-11.729, 10.742, 23.154], [-11.749, 10.73, 19.935], [-3.652, 0.464, 21.592], [-3.652, 2.329, 23.118], [-3.646, 2.334, 19.891], [-5.264, 3.267, 21.594], [-5.266, 5.132, 23.118], [-5.268, 5.134, 19.892], [-6.886, 6.063, 21.599], [-6.881, 7.936, 23.118], [-6.89, 7.933, 19.903], [-8.503, 8.874, 21.603], [-8.494, 10.74, 23.126], [-8.511, 10.738, 19.895], [-0.411, 0.468, 21.611], [-0.427, 2.329, 23.14], [-0.402, 2.336, 19.91], [-2.031, 3.262, 21.603], [-2.042, 5.132, 23.129], [-2.013, 5.142, 19.924], [-3.653, 6.072, 21.597], [-3.66, 7.933, 23.127], [-3.642, 7.941, 19.897], [-5.265, 8.87, 21.595], [-5.274, 10.739, 23.119], [-5.259, 10.747, 19.905], [-6.133, 9.354, 16.85], [-3.08, 4.67, 16.83], [-0.027, 0.024, 16.852], [-8.971, 7.445, 16.852], [-5.935, 2.807, 16.822], [-11.894, 5.654, 16.788], [-8.821, 0.962, 16.871], [-14.743, 3.726, 16.865], [-11.682, -0.949, 16.784], [-3.158, 7.95, 16.107], [-14.659, 0.47, 16.082], [-14.856, 7.003, 16.073], [-6.019, 6.073, 16.066], [-2.984, 1.406, 16.067], [-8.918, 4.212, 16.083], [-5.857, -0.479, 16.104], [-11.781, 2.341, 16.088], [-11.949, 8.899, 16.074], [-4.675, 10.278, 13.892], [-16.183, 2.803, 13.892], [-13.126, -1.869, 13.892], [-7.552, 8.409, 13.892], [-4.495, 3.737, 13.892], [-10.429, 6.54, 13.892], [-7.372, 1.869, 13.892], [-13.306, 4.672, 13.892], [-10.249, 0.0, 13.892], [-16.273, 6.073, 13.022], [-13.216, 1.402, 13.022], [-13.396, 7.942, 13.022], [-4.585, 7.008, 13.022], [-1.528, 2.336, 13.022], [-7.462, 5.139, 13.022], [-4.406, 0.467, 13.022], [-10.339, 3.27, 13.022], [-10.519, 9.811, 13.022], [-14.565, -2.803, 10.936], [-14.745, 3.737, 10.936], [-11.688, -0.934, 10.936], [-6.114, 9.343, 10.936], [-3.057, 4.672, 10.936], [-8.991, 7.475, 10.936], [-5.934, 2.803, 10.936], [-11.868, 5.606, 10.936], [-8.811, 0.934, 10.936], [-14.835, 7.008, 10.002], [-11.778, 2.336, 10.002], [-11.958, 8.876, 10.002], [-3.147, 7.942, 10.002], [-14.655, 0.467, 10.002], [-6.024, 6.073, 10.002], [-2.967, 1.402, 10.002], [-8.901, 4.204, 10.002], [-5.844, -0.467, 10.002], [-13.126, -1.869, 7.93], [-13.306, 4.672, 7.93], [-10.249, 0.0, 7.93], [-4.675, 10.278, 7.93], [-16.183, 2.803, 7.93], [-7.552, 8.409, 7.93], [-4.495, 3.737, 7.93], [-10.429, 6.54, 7.93], [-7.372, 1.869, 7.93], [-13.396, 7.942, 7.016], [-10.339, 3.27, 7.016], [-10.519, 9.811, 7.016], [-16.273, 6.073, 7.016], [-13.216, 1.402, 7.016], [-4.585, 7.008, 7.016], [-1.528, 2.336, 7.016], [-7.462, 5.139, 7.016], [-4.406, 0.467, 7.016]]}}], "notes_on_the_results": {"notes": ["the sheet is polar, so its ionisation energy and affinity are those of the side that faces the contact; on the free sheet's far side the vacuum level differs from that side's by +0.74 eV, in r²SCAN"]}, "run_times": ["starting structure from the learned potential PET-MAD, 2 runs (111 to 129 atoms): 54 to 70 s each on 16 vCPUs (AMD EPYC).", "r²SCAN+rVV10 relaxation in our DFT code, 2 runs (111 to 129 atoms): 1,006 to 1,765 s each on 60 vCPUs (Intel Xeon).", "r²SCAN+rVV10 single point in our DFT code, 2 runs (111 to 129 atoms): 135 to 178 s each on 60 vCPUs (AMD EPYC).", "r²SCAN+rVV10 single points on the whole and its two parts in our DFT code, 2 runs (111 to 129 atoms): 357 to 391 s each on 60 vCPUs (Intel Xeon)."]}